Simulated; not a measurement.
{"material": "amorphous Zn₆₆Ga₁₇Ge₁₇ oxide", "nominal_atomic_percent": {"Ga": 7.54, "Ge": 7.54, "O": 55.65, "Zn": 29.27}, "how_its_cells_were_made": "The learned potential PET-MAD-S 1.6 cooled 6 melts of about 100 atoms (starting temperature 2600 to 3600 K) at 56 to 80 K/ps, with its pressure corrected to DFT's, to 45% of their starting temperature, and then to 300 K in a few ps. VASP, in r²SCAN+rVV10 without spin, then relaxed each glass's atoms and volume at 0 K. Springs kept the hot anions from pairing. So fast a quench leaves more disorder than a real glass has, and the composition may really crystallise or unmix.", "cells": 6, "density": {"method": "The volume that VASP's r²SCAN+rVV10 gave after the learned potential's quench.", "known_error": "It was 4% from the measured density (root mean square) in 45 oxide glasses and dense films.", "g_per_cm3": 5.33}, "thermal_conductivity": {"method": "Calculated by the harmonic theory of Allen and Feldman, in r²SCAN+rVV10 without spin, by our plane-wave PAW DFT code. That relaxed each cell's atoms again at its volume, to 0.003 eV/Å, and found its force constants by perturbation theory, at 500 eV and Γ. They were interpolated to 4×4×4 wavevectors, with the long-ranged forces of the Born charges. A mode's diffusivity sums its couplings to the others by the heat flux, and we gave that sum's delta function a Gaussian's standard deviation of 0.93 to 1 meV, which is four spacings of the lower half of the modes. The modes have Bose–Einstein statistics, and the structure is frozen at every temperature. Anharmonicity, the long free paths of sound waves, any electrons' heat and a film's interfaces are left out.", "known_error": "It usually reads low, and it failed its check on films. For about 55 bulk oxide glasses at room temperature, it gave a median 0.8 of the measured value, and 0.65 to 1.1 for eight in ten. About a quarter of those were measured as diffusivities, which we multiplied by our own heat capacities. For 19 oxide and nitride films the median was 0.8 too, but that range was 0.5 to 1.6, and it predicted the changes between one laboratory's films no better than assuming none. In–Zn and In–Ga–Zn oxides read 0.45 to 0.75, and no oxide of Hf or Zr could be checked. Other temperatures are nearly unchecked, and the cold values can be much lower still, as Si₃N₄'s was at 100 K.", "numerical_tests": "In tests on three to fourteen oxide cells each, other k-points, a higher cutoff or HSE06 moved the value at 300 K by under 2%. Twice the atoms moved Al₂O₃'s by 2%, and SiO₂'s by −1 ± 8%. VASP's force constants, with our own sum, agreed within 3% in two cells.", "at_300_k_w_per_m_k": 0.766, "its_standard_error_over_the_cells": 0.007, "by_cell_at_300_k_w_per_m_k": {"1": 0.773, "2": 0.759, "3": 0.753, "4": 0.79, "5": 0.773, "6": 0.746}, "thermal_diffusivity_at_300_k_mm2_per_s": 0.289, "by_temperature_w_per_m_k": {"100 K": 0.462, "150 K": 0.591, "200 K": 0.673, "250 K": 0.728, "300 K": 0.766, "400 K": 0.811, "500 K": 0.835, "600 K": 0.85}}, "minimum_thermal_conductivity": {"method": "Cahill and Pohl's formula, for comparison, with the speeds of sound from Voigt's averages of VASP's r²SCAN+rVV10 elastic constants. For those a learned potential proposed how the ions follow a strain.", "known_error": "For about 75 oxides and nitrides, the value at 300 K was a median 1.0 times the measured one, and 0.7 to 1.6 for eight in ten. Such cells' Young's moduli average about a fifth under the measured ones, so the speeds are probably a tenth low.", "longitudinal_and_transverse_speeds_km_per_s": [5.07, 2.53], "at_300_k_w_per_m_k": 0.95, "at_high_temperature_w_per_m_k": 1.1}, "thermodynamics": {"method": "Our harmonic sums over the same r²SCAN+rVV10 modes of our DFT code, at constant volume.", "known_error": "They weren't checked against measurements. They leave out anharmonicity, expansion, the glass transition and the configurational entropy.", "heat_capacity_j_per_g_k": {"100 K": 0.23, "150 K": 0.327, "200 K": 0.401, "250 K": 0.456, "300 K": 0.496, "400 K": 0.548, "500 K": 0.578, "600 K": 0.596}, "vibrational_entropy_at_300_k_j_per_k_and_mole_of_atoms": 21.8, "zero_point_energy_mev_per_atom": 64.6}, "vibrations": {"method": "Our sums over the same harmonic r²SCAN+rVV10 modes and Allen–Feldman diffusivities of our DFT code, with the cells pooled. A participation ratio is 1 where all atoms share a mode's energy equally.", "known_error": "They weren't checked against measurements. In four cells of various glasses, VASP's wavenumbers agreed within about 5 cm⁻¹ (root mean square). So small a cell describes the lowest band poorly, and overstates a localised mode's participation ratio.", "columns": ["per cent of the modes", "their mean diffusivity in mm²/s", "per cent of the conductivity at 300 K", "their mean participation ratio at Γ", "per cent of the infrared intensity at Γ, by the Born charges of every cell"], "by_wavenumber_per_cm": {"0 to 50": [1.9, 0.786, 6.7, 0.2, 0.2], "50 to 100": [9.7, 0.439, 18.9, 0.32, 1.1], "100 to 150": [12.8, 0.386, 21.5, 0.35, 2.2], "150 to 200": [9.8, 0.347, 14.4, 0.4, 3.2], "200 to 250": [8.5, 0.308, 10.6, 0.41, 4.9], "250 to 300": [7.4, 0.229, 6.7, 0.38, 5.5], "300 to 350": [6.4, 0.174, 4.1, 0.32, 7.8], "350 to 400": [5.6, 0.174, 3.4, 0.25, 9.5], "400 to 450": [5.3, 0.18, 3.1, 0.21, 12.6], "450 to 500": [5.3, 0.201, 3.2, 0.22, 11.8], "500 to 550": [5.5, 0.181, 2.7, 0.19, 8.7], "550 to 600": [5.1, 0.148, 1.9, 0.16, 6.9], "600 to 650": [3.8, 0.11, 0.9, 0.1, 5.7], "650 to 700": [3.0, 0.097, 0.6, 0.09, 4.8], "700 to 750": [3.8, 0.106, 0.7, 0.09, 6.8], "750 to 800": [3.4, 0.091, 0.5, 0.08, 4.5], "800 to 850": [1.9, 0.049, 0.1, 0.04, 2.3], "850 to 900": [0.6, 0.039, 0.0, 0.03, 1.2], "900 to 950": [0.1, 0.02, 0.0, 0.01, 0.2]}}, "dielectric_response": {"method": "Perturbation theory in r²SCAN+rVV10 by our DFT code, on a shifted 2×2×2 mesh, with the ions' part from the harmonic modes at Γ. One soft mode can dominate that part in a cell, so these are medians over every cell.", "known_error": "These weren't themselves checked against measurements. In 356 oxide cells both constants were a median 2% above those of a method in VASP, whose static constant erred by about 25% against measured oxides. That one was 1.6 to 1.8 times too high for five of nine films with much La or Zr, and only 0.4 to 0.6 of the four highest measured constants, those of Nb₂O₅, SrTa₂O₆, LaLuO₃ and a bismuth borate.", "electronic_dielectric_constant": 3.83, "static_dielectric_constant": 12.6, "mean_born_charges_e": {"Ga": 2.92, "Ge": 3.34, "O": -1.96, "Zn": 2.12}}, "run_times": ["r²SCAN+rVV10 relaxation, perturbation theory with a field and Allen–Feldman sums in our DFT code, 6 runs (97 to 104 atoms): 536 to 2,683 s each on 16 vCPUs (AMD EPYC, Intel Xeon)."]}